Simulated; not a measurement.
{"material": "amorphous In₈₈Zn₁₂ oxide", "family": "amorphous oxide semiconductors", "design": {"base": "In", "second": "Zn", "second_percent": 12, "third": null, "third_percent": 0, "fourth": null, "fourth_percent": 0}, "nominal_atomic_percent": {"In": 36.07, "O": 59.02, "Zn": 4.92}, "method": "One cell of this glass, which learned potentials quenched from the melt and DFT then relaxed. One cell's values scatter about the glass's. Springs kept the hot anions from pairing. So fast a quench leaves more disorder than a real glass has, and the composition may really crystallise or unmix. VASP then calculated the cells in r²SCAN+rVV10 at one k-point, without spin. A cell counts as relaxed if no force is over 0.15 eV/Å. A learned potential proposes how the ions follow a strain or a field, and directions in which it slides are pinned. That can leave one cell's modulus a fifth too high. The moduli are Voigt's averages, an upper bound. Neighbours are counted within 1.32 times the cation's usual distance to its three nearest anions, and their means are over the cations. The mean bond length averages each kind of bond's median. The formation energy is from the elements' crystals and molecules, whose runs had their own cutoff and k-meshes, with no correction. The electrons' responses are plain r²SCAN's. ε∞ is from our DFT code, by perturbation theory on a 3×3×3 mesh, with the cells as VASP had relaxed them. The ions' part of κ is VASP's, with Born charges from a finite field at one k-point. The spectrum is VASP's, of independent electrons on a 3×3×3 mesh, with the empty bands raised by HSE06's shift. Tauc's line is fitted where α is 30,000 to 200,000 per cm, and no gap is given where it ends well below the cells' lowest transitions. The index is at 633 nm, from our DFT code's ε∞, with that spectrum's dispersion.", "check_against_measurements": {"summary": "Against measurements on dense films and bulk glasses of oxides and oxynitrides, this method's mean error, and its root-mean-square error in a change, were: density 1% low and 5% (45 cases); Young's modulus 18% low and 21% (29 cases); index 1% high and 3% (34 cases); dielectric constant κ 3% low and 37% (76 cases); Tauc gap 13% low and 23% (31 cases, and 1 with no value). Over amorphous materials of all sorts, they were 1% high and 2% for 50 bond lengths, and 1% high and 13% for 53 coordination numbers. No formation energy or thermal conductivity was compared. Those cases had ε∞ from VASP's finite field at one k-point, so the index and κ with our DFT code's ε∞ haven't been compared with measurements.", "properties": {"density": {"bar": "met", "least_change_taken_as_resolved": "12%"}, "Young's modulus": {"bar": "missed, with an error in a change of 21% (23% among films), against a bar of 11% and 64% for predicting no change", "least_change_taken_as_resolved": "26%"}, "refractive index": {"bar": "missed, with an error in a change of 4.1% among films, against a bar of 3.5% and 19% for predicting no change", "least_change_taken_as_resolved": "7%"}, "dielectric constant κ": {"bar": "missed, with an error in a change of 37% (45% among films), against a bar of 15% and 90% for predicting no change", "least_change_taken_as_resolved": "57%"}, "mean bond length": {"bar": "missed, with an error in a change of 2.7% among films, against a bar of 2% and 22% for predicting no change", "least_change_taken_as_resolved": "4%"}, "mean coordination number": {"bar": "missed, with an error in a change of 13% (15% among films), against a bar of 10% and 69% for predicting no change", "least_change_taken_as_resolved": "17%"}}}, "atoms_in_the_cell": {"In": 36, "O": 59, "Zn": 5}, "density_g_per_cm3": 6.901, "youngs_modulus_gpa": 122.291, "mean_coordination": 5.537, "mean_bond_length_angstrom": 2.15, "formation_energy_ev_per_atom": -1.762, "static_dielectric_constant": 15.226, "refractive_index": 2.25, "bulk_modulus_gpa": 119.63, "shear_modulus_gpa": 45.987, "electronic_dielectric_constant": 4.659, "hse06_gap_between_levels_at_gamma_ev": 1.637, "failures": [], "structure_from_the_learned_potential": {"cubic_cell_side_angstrom": 10.931, "positions_angstrom": {"In": [[2.938, 0.329, 5.258], [8.615, 0.65, 9.782], [0.804, 2.841, 4.225], [9.047, 2.404, 1.609], [8.994, 3.384, 7.058], [0.605, 9.019, 9.8], [0.187, 9.183, 5.111], [6.164, 1.702, 6.884], [8.573, 9.626, 1.452], [5.267, 9.173, 6.22], [2.542, 8.51, 7.537], [0.114, 0.756, 7.536], [6.733, 3.33, 3.953], [8.378, 5.713, 1.642], [7.813, 8.392, 4.346], [3.959, 3.605, 5.623], [8.447, 9.702, 7.176], [4.234, 7.345, 9.793], [8.837, 0.723, 4.452], [3.064, 8.627, 3.568], [3.949, 5.119, 1.951], [1.088, 3.695, 7.687], [3.391, 0.883, 8.469], [0.423, 10.906, 2.082], [5.734, 7.954, 1.52], [1.844, 6.135, 5.248], [3.786, 4.334, 8.975], [5.795, 0.273, 3.444], [9.891, 6.748, 7.318], [8.235, 7.585, 9.949], [3.424, 10.51, 0.418], [6.673, 5.792, 7.063], [5.396, 2.24, 0.708], [1.736, 2.817, 0.319], [0.995, 7.566, 1.677], [10.687, 5.249, 10.244]], "O": [[7.488, 1.426, 2.962], [9.496, 0.517, 0.821], [3.418, 7.805, 5.669], [10.84, 2.688, 6.221], [8.225, 6.601, 3.495], [7.729, 9.715, 10.359], [8.374, 5.374, 10.471], [7.876, 2.278, 5.62], [7.443, 2.324, 0.007], [6.781, 9.421, 2.686], [5.074, 6.241, 0.442], [10.589, 3.473, 0.55], [4.549, 7.196, 3.007], [1.156, 7.658, 3.809], [10.28, 7.295, 9.449], [9.509, 9.785, 3.395], [9.565, 1.994, 8.57], [4.46, 0.189, 6.817], [1.592, 1.843, 8.517], [4.944, 9.042, 10.885], [5.288, 1.953, 4.851], [2.188, 7.454, 9.325], [10.761, 9.121, 0.858], [1.701, 0.79, 0.676], [2.412, 2.253, 5.342], [9.905, 10.838, 6.008], [10.382, 1.606, 3.223], [1.694, 4.345, 9.669], [10.059, 10.119, 8.683], [7.84, 7.564, 7.963], [1.516, 10.401, 3.862], [7.075, 3.722, 7.952], [10.31, 4.82, 8.188], [2.608, 4.82, 6.868], [7.124, 0.192, 8.134], [9.337, 8.245, 5.85], [3.84, 3.441, 10.907], [4.725, 8.783, 8.199], [10.433, 6.109, 1.31], [2.136, 5.878, 1.345], [4.772, 0.762, 10.016], [4.611, 0.695, 1.825], [5.058, 5.86, 8.469], [0.277, 4.918, 4.258], [8.525, 4.02, 2.903], [4.382, 10.007, 4.387], [5.815, 4.685, 5.405], [5.573, 3.791, 2.234], [7.128, 10.166, 5.431], [2.547, 8.999, 1.581], [8.65, 5.348, 6.2], [6.29, 7.443, 5.625], [1.867, 3.27, 2.408], [2.364, 10.112, 9.355], [0.824, 7.441, 6.596], [7.784, 7.625, 1.007], [4.385, 2.751, 7.671], [1.613, 10.219, 6.607], [3.377, 5.109, 4.187]], "Zn": [[7.561, 3.828, 9.757], [9.335, 5.352, 4.397], [0.714, 4.802, 2.212], [5.872, 10.091, 9.442], [4.909, 6.369, 4.712]]}}, "structure_relaxed_by_dft": {"cubic_cell_side_angstrom": 10.915, "positions_angstrom": {"In": [[2.944, 0.341, 5.253], [8.596, 0.649, 9.766], [0.812, 2.835, 4.215], [9.046, 2.397, 1.604], [8.984, 3.384, 7.044], [0.602, 9.01, 9.794], [0.186, 9.173, 5.112], [6.159, 1.71, 6.878], [8.562, 9.615, 1.446], [5.258, 9.16, 6.213], [2.537, 8.493, 7.53], [0.119, 0.762, 7.53], [6.726, 3.325, 3.943], [8.335, 5.69, 1.636], [7.806, 8.372, 4.334], [3.954, 3.61, 5.611], [8.434, 9.682, 7.17], [4.227, 7.333, 9.782], [8.828, 0.719, 4.447], [3.053, 8.623, 3.56], [3.927, 5.087, 1.943], [1.099, 3.699, 7.672], [3.391, 0.879, 8.458], [0.435, 10.88, 2.08], [5.733, 7.929, 1.523], [1.84, 6.131, 5.23], [3.797, 4.329, 8.972], [5.795, 0.266, 3.446], [9.879, 6.733, 7.303], [8.216, 7.567, 9.935], [3.421, 10.495, 0.42], [6.661, 5.788, 7.042], [5.399, 2.231, 0.71], [1.741, 2.814, 0.312], [0.973, 7.543, 1.677], [10.676, 5.248, 10.229]], "O": [[7.482, 1.421, 2.942], [9.493, 0.516, 0.809], [3.415, 7.793, 5.658], [10.826, 2.682, 6.209], [8.161, 6.565, 3.496], [7.71, 9.698, 10.341], [8.356, 5.358, 10.446], [7.868, 2.277, 5.602], [7.438, 2.309, 0.009], [6.774, 9.407, 2.681], [5.062, 6.216, 0.443], [10.585, 3.472, 0.56], [4.526, 7.195, 2.997], [1.142, 7.654, 3.806], [10.26, 7.29, 9.433], [9.5, 9.758, 3.396], [9.544, 1.998, 8.557], [4.466, 0.191, 6.81], [1.593, 1.85, 8.519], [4.927, 9.022, 10.886], [5.271, 1.952, 4.839], [2.178, 7.439, 9.32], [10.725, 9.103, 0.858], [1.701, 0.791, 0.675], [2.405, 2.261, 5.361], [9.894, 10.821, 6.007], [10.375, 1.597, 3.217], [1.7, 4.351, 9.654], [10.042, 10.104, 8.672], [7.82, 7.548, 7.949], [1.52, 10.4, 3.869], [7.048, 3.702, 7.922], [10.296, 4.814, 8.174], [2.605, 4.834, 6.843], [7.119, 0.197, 8.117], [9.319, 8.225, 5.839], [3.843, 3.434, 10.901], [4.721, 8.772, 8.196], [10.389, 6.102, 1.313], [2.12, 5.865, 1.333], [4.775, 0.766, 10.005], [4.602, 0.692, 1.834], [5.056, 5.86, 8.452], [0.283, 4.913, 4.247], [8.523, 4.005, 2.903], [4.377, 9.992, 4.381], [5.812, 4.68, 5.388], [5.588, 3.795, 2.219], [7.118, 10.165, 5.415], [2.504, 9.004, 1.582], [8.633, 5.338, 6.19], [6.283, 7.44, 5.618], [1.889, 3.256, 2.406], [2.359, 10.1, 9.347], [0.823, 7.436, 6.589], [7.775, 7.614, 1.01], [4.37, 2.75, 7.661], [1.621, 10.214, 6.605], [3.37, 5.097, 4.163]], "Zn": [[7.55, 3.807, 9.726], [9.318, 5.333, 4.381], [0.692, 4.775, 2.19], [5.867, 10.072, 9.432], [4.907, 6.362, 4.695]]}}, "run_times": ["melt and quench on the learned potential PET-MAD-S 1.6, 4 runs (100 atoms): 2,881 to 4,192 s each on 16 vCPUs (AMD EPYC, Intel Xeon).", "r²SCAN response to a field in our DFT code, 4 runs (100 atoms): 33 to 39 s each on one H100."]}